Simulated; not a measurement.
{"formula": "RaMnSbF", "space_group": "P4/nmm", "property": "relaxed structure and formation energy", "method": {"name": "r²SCAN+rVV10", "program": "dft", "known_error": "On compounds with a large volume per atom in our tests, it missed measured formation enthalpies by 0.06 eV per atom and volumes by 1.7% on average."}, "notes": ["DFT took every step of the relaxation. No distortion of lower symmetry was looked for, except any that an order of spins or orbitals brings, so the crystal may be unstable against one.", "The values with spin–orbit coupling rest on a further run, with no atom moved and the spins started along c. All the others leave it out.", "The hull is built from a list of measured and predicted phases of these elements, in the same method. Most of those were relaxed by a learned potential and then loosely by DFT, which in a few left the potential's cell as it was.", "In our tests the cohesive energies of 22 transition metals missed by 0.4 eV per atom on average, and a compound carries its elements' errors in proportion.", "Our list of phases has no other structure of this formula, so none was compared.", "Nearly all the compounds of Ra from which the hull is built are copies of like elements' compounds, so a missing competing phase is likelier than usual.", "Radium has no stable isotope, so this crystal is radioactive.", "Without a U, the gap in r²SCAN+rVV10 of a compound with moments on an open d shell can be several times too narrow.", "With spin–orbit coupling a gap in r²SCAN+rVV10 is usually too narrow, so it needn't be nearer the real one than the gap without.", "r²SCAN+rVV10 can choose the wrong magnetic order, or give one to a crystal that really has none."], "structure": {"origin_choice": 2, "cell": {"a": 4.537, "c": 9.963}, "sites": [["Ra", "2c", 0.25, 0.25, 0.3489], ["Mn", "2a", 0.75, 0.25, 0], ["Sb", "2c", 0.25, 0.25, 0.841], ["F", "2b", 0.75, 0.25, 0.5]], "relaxed_in": "r²SCAN+rVV10", "before_relaxation": {"source": "a guess, made by putting other elements into another crystal's structure, with its cell estimated from like compounds, by learned potentials and a fit to DFT's volumes", "space_group": "P4/nmm", "origin_choice": 2, "cell": {"a": 4.634, "c": 10.208}, "sites": [["Ra", "2c", 0.25, 0.25, 0.3565], ["Mn", "2a", 0.75, 0.25, 0], ["Sb", "2c", 0.25, 0.25, 0.8308], ["F", "2b", 0.75, 0.25, 0.5]]}}, "values": {"formation_energy_eV_per_atom": -2.032, "energy_above_hull_meV_per_atom": 0, "cohesive_energy_eV_per_atom": 4.24, "band_gap_eV": 1.17, "gap_is_direct": false, "least_direct_gap_eV": 1.2, "density_g_per_cm3": 6.83, "volume_Å3_per_atom": 25.64, "magnetic_order": "antiferromagnetic", "kind_of_order_is_decided_in_this_method": true, "net_moment_μB_per_formula_unit": 0.0, "formation_energy_with_spin_orbit_eV_per_atom": -2.031, "band_gap_with_spin_orbit_eV": 1.05, "dimensions_of_bonding": 3, "is_polar": false, "nearest_neighbours_Å": {"Ra–F": 2.72, "Mn–Sb": 2.77}, "neighbours": {"Ra": "4 F at 2.72 Å and 4 Sb at 3.72 Å", "Mn": "4 Sb at 2.77 Å and 4 Mn at 3.21 Å", "Sb": "4 Mn at 2.77 Å and 4 Ra at 3.72 Å", "F": "4 Ra at 2.72 Å [FRa₄ tetrahedron]"}, "lowest_mixture_of_other_formulas": [{"formula": "RaMn2Sb2", "space_group": "I4/mmm", "share_of_atoms": 0.625, "formation_energy_eV_per_atom": -0.708, "structure_is_by_analogy": true}, {"formula": "RaF2", "space_group": "Fm-3m", "share_of_atoms": 0.375, "formation_energy_eV_per_atom": -4.109}], "energy_above_that_mixture_meV_per_atom": -49}, "notes_on_the_results": {"notes": ["Through its 4 F, Ra shares edges with 4 Ra, and corners with 4 Ra (Ra–F–Ra 113°). That count leaves out Mn and Sb.", "The formation energy is relative to bcc Ra, antiferromagnetic δ-Mn (lower in r²SCAN+rVV10 than its usual form), rhombohedral Sb and F₂ molecules.", "The relaxed crystal is itself among the listed phases, one built by analogy with a form of BaMnSbF.", "The band gap is indirect, from Γ to M. The least direct gap lies at Γ."]}, "run_times": {"relaxation_and_ground_state": ["r²SCAN+rVV10 single point, 6 runs (8 atoms, spin-polarised): from 61 s (75 k-points) to 2.8 min (192 k-points) on 4 vCPUs (Intel Xeon), summing to 8.9 min.", "r²SCAN+rVV10 single point, 7 runs (spin-polarised): from 19 s (8 atoms, 432 k-points) to 57 s (16 atoms, 128 k-points, light settings) on 16 vCPUs, summing to 4.3 min.", "r²SCAN+rVV10 relaxation, 2 runs (8 atoms, spin-polarised, 7 steps): 1.9 min (75 k-points) and 2.2 min (192 k-points) on 16 vCPUs (Intel Xeon).", "r²SCAN+rVV10 single point with band energies (8 atoms, 192 k-points, bands at 58 k-points, spin-polarised): 42 s on 16 vCPUs (Intel Xeon).", "r²SCAN+rVV10 single point with band energies, 2 runs (8 atoms, spin-polarised): 25 s (32 k-points, bands at 11 k-points) and 3.2 min (192 k-points, bands at 12 k-points) on 4 vCPUs.", "r²SCAN+rVV10+SOC single point with band energies, 2 runs (8 atoms, 32 k-points): 65 s (bands at 11 k-points) and 3.6 min (with a search for the band edges over many further k-points) on 16 vCPUs (Intel Xeon).", "Together these used 4.5 vCPU-hours."]}}